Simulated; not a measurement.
{"title": "Selective deposition: binding and first reactions of aniline on Ge(100)-(2×1), with one H on each dimer atom", "notation": "A star marks what is bound to the surface.", "series": [{"series": "Selective deposition: aniline on each surface", "what_changes": "the surface"}, {"series": "Selective deposition: each inhibitor on Ge(100)-(2×1), with one H on each dimer atom", "what_changes": "the inhibitor"}], "method": {"slab": "The slab was cut from the bulk crystal, with 7 atomic layers and an H-capped back. The lowest 2 layers and their H are held. For this record DFT relaxed all but the 32 held atoms of the slab's 80 (Ge₅₆H₂₄), in a periodic cell of 11.31 by 11.31 Å at 90° (1.28 nm²) that is 30 Å high.", "dft": "Plane-wave PAW DFT in our DFT code, with a cutoff of 510 eV (around which the plane waves fade out), a 2×2 mesh of k-points shifted from Γ by 0.5 and 0.5 of a step, Gaussian smearing of 0.01 eV and a dipole correction. Each gas is one molecule in a box, at the same cutoff. Structures were converged on r²SCAN+rVV10's own forces, to 0.03 eV/Å unless a doubt says otherwise, by our optimiser, in which a learned potential only chooses the next point. Each energy is then a single point with a search for lower electronic states, magnetic ones included. The values in HSE06-D3(BJ), optB88-vdW, rev-vdW-DF2 and ωB97M-V are such single points on r²SCAN+rVV10's structures, and not those methods' own minima or saddles. VASP 6.6.1 repeated r²SCAN+rVV10's single points, with its own PAW datasets and a cutoff of 600 eV.", "search_for_poses": "Poses of the whole molecule were proposed by the learned potential PET-MAD-S 1.6.0 and another learned potential, from 240 starts and by brief heating. DFT relaxed 6 of the lowest. The bound state is the lowest that stayed whole, of those and of the reactions' own starts, and a lower one may exist.", "search_for_reactions": "The sorts of reaction were chosen by rule, from the molecule's groups and the face's sites. Each was searched with the potential PET-MAD (PET-MAD-S 1.6, learned from r²SCAN without spin), with D3(BJ) added, from many docked starts at a few sites of each kind and from the lowest poses, by climbing from half-made bonds and by driving them. A second search with a learned potential proposed further paths. DFT followed the likeliest paths of the likeliest sorts, going by their tops and by how firmly their products are held. A product is its own path's, and a lower one may lie at another site. A saddle has a negative curvature in DFT, and was followed down on both sides. No barrier was searched for between the gas, the bound state and a path's own start. A lower path, or another reaction altogether, may exist.", "warnings": "The optimiser's points go through the program's interface for dynamics, which can warn of a trajectory's energy whenever the search jumps to an unrelated structure. A real change of electronic state at a given structure shows against its single point, and is then listed as a doubt.", "states": "All of these are r²SCAN+rVV10's, unless a key names another method. An atom's number is its place in the cell, and a bonded neighbour is any atom within about 1.3 times the sum of the covalent radii, which at a saddle can be a mere contact. Energies count from the surface before the step, with any arriving gas far away. An imaginary wavenumber is from DFT's curvature along a direction that the optimiser's model gave, so its size is a lower limit. Bader's charges are left out where their basins were doubtful, and on a slab with covalent bonds between like atoms, where their signs can mislead. Löwdin's are on another scale, and are too positive by the electrons that their orbitals miss, as their mean shows. A slab's gap and edges are those of the whole thin slab at its k-points, surface states and underside included, so they aren't the material's own. Those points omit Γ, so they can overstate even the slab's gap, and serve only to compare states. Where a molecule has no bound empty level, its LUMO is a state of its box. The dipole is the whole cell's, and is positive where its positive end is on top. Lists of vibrations hold the other atoms still, and so can give a smaller imaginary one. Positions are those of the molecule and the atoms that hold it, with the vacuum along +z."}, "known_errors": ["This method's transition states missed our check against measurements: r²SCAN+rVV10 put 18 of 19, mostly of small molecules on silicon and metals, lower against the gas than experiments do, and was off by 0.38 eV on average (76% of their mean size, or 3.7 decades in a rate at 250 °C), and rev-vdW-DF2 by 0.30 eV (59%). A second check judged r²SCAN+rVV10's mean errors by pass marks that we fixed beforehand. Its measurements are mostly of small molecules, and its desorptions mostly of weakly bound ones, near 200 K. The 55 free-energy barriers to desorption from metals were 22% off, mostly too high, which passes, but is no better than guessing one value for all (rev-vdW-DF2 was 30% off, mostly too low, and misses). Without Au and Ag r²SCAN+rVV10's error is 32%, which would miss. The 31 on bare oxides and graphite were 18% off, which passes (rev-vdW-DF2 was 29% off, and misses). The 20 prefactors of desorption were 1.5 decades off, mostly too high, which only just passes, but is no better than guessing one value for all. The 16 free-energy barriers to a first reaction on metals were 26% off, mostly too low, which misses (rev-vdW-DF2 was 26% off, mostly too low, and misses). The 14 free-energy barriers to a layer's decomposition on metals were 51% off, mostly too high, which misses, and is no better than guessing one value for all (rev-vdW-DF2 was 50% off, and misses). The worst was four times too high, in a perfect layer that left its fragments no free site, and 3 more layers gave no value. The 10 chances that a precursor reacts at a collision were 4.2 decades off, too high in 8, which misses, and is no better than guessing one value for all (rev-vdW-DF2 was 4.0 decades off, too high in 8, and misses). About half of those references are our estimates from the dose that saturates a face, whereas the calculation is for its best site. The 12 chances that H₂ or CH₄ reacts at a collision with a metal were 1.6 decades off, too high in 12, which passes (rev-vdW-DF2 was 1.0 decades off, too high in 10, and passes). The 43 full layers' densities were 27% off, which misses. On metals the outcome was right for 42 of 43 molecules that react on heating, and 18 of 27 that leave whole, which misses. Another 5 of its slowest cases hadn't ended. No rate was checked for a precursor of Mo, Ru or Hf, on a native oxide, or for any precursor on a layer.", "In r²SCAN+rVV10, 39 bound states moved by 0.02 eV on average (1% of the binding), and by 0.2 eV at most. The tops of 34 fastest reactions moved by 0.11 eV (11% of the barrier): four were lower by 0.1 to 0.5 eV, and three were higher, the worst by 0.8 and 1.2 eV. Once a slower reaction's top fell by 0.5 eV, which made it the fastest. Both searches share their potentials and their rules for sites, so they can miss the same path.", "Outside the rates, energies are electronic ones, extrapolated to no smearing, with no zero-point, thermal or entropy terms and no spin–orbit coupling. They hold for this slab and coverage, and the slab's size wasn't varied for this case.", "The face is one ideal slab, without steps, defects or impurities other than any that its description names, and it carries one such molecule in each cell.", "These are calculated steps on ideal slabs, and no forecast of whether or where a film grows, even where the methods agree. A rule that we built on such steps called 22 of 50 published cases of selective deposition rightly (44%), where always saying “no selectivity” gets 25.", "Our H-terminated Ge(100) is taken to keep all its H, but a dimer's loss of H₂ costs only 1.3 eV on average in r²SCAN+rVV10. So a hot face has some bare dimers, whose reactions are left out, and can outweigh those that are given."], "binding": {"value": {"quantity": "adsorption energy, which is negative where it binds. With its sign turned it's the barrier to desorption, if none lies in the way of adsorption", "eV": {"r²SCAN+rVV10": -0.39, "HSE06-D3(BJ)": -0.5, "optB88-vdW": -0.49, "rev-vdW-DF2": -0.36, "ωB97M-V": -0.47, "r²SCAN+rVV10 in VASP": -0.4}, "agreement": "The slab's 5 methods with dispersion agree on the sign, and span 0.14 eV, or 36% of r²SCAN+rVV10's value."}, "relaxed_poses_above_the_lowest_in_r²SCAN+rVV10_eV": "0.00, 0.00, 0.01, 0.01, 0.01, 0.06. These are the relaxations' own energies, before any search for a lower magnetic state.", "held_by": "no bond or hydrogen bond, going by distances", "shortest_distances_Å": {"its C to the face's H": 2.61}, "states": {"the surface alone": {"bonded_neighbours_Å": {"H77": "Ge53 1.54"}, "loewdin_charges_e": {"H77": -0.02, "mean of all atoms": 0.03}, "gap_eV": {"r²SCAN+rVV10": 1.39, "HSE06-D3(BJ)": 1.79}, "band_edges_from_the_vacuum_eV": {"r²SCAN+rVV10": {"highest_filled": -4.93, "lowest_empty": -3.54}, "HSE06-D3(BJ)": {"highest_filled": -5.11, "lowest_empty": -3.32}}, "dipole_e_Å": -0.01}, "the free molecule": {"bonded_neighbours_Å": {"N81": "H88 1.01, H89 1.01, C82 1.39", "C82": "N81 1.39, C87 1.40, C83 1.40", "C87": "H94 1.08, C86 1.39, C82 1.40"}, "loewdin_charges_e": {"N81": -0.55, "C82": 0.2, "C87": -0.17, "mean of all atoms": 0.04}, "homo_lumo_gap_eV": {"r²SCAN+rVV10": 4.29, "HSE06-D3(BJ)": 5.05}}, "the bound molecule": {"bonded_neighbours_Å": {"H77": "Ge53 1.53", "N81": "H88 1.01, H89 1.01, C82 1.39", "C82": "N81 1.39, C83 1.40, C87 1.40", "C87": "H94 1.08, C86 1.39, C82 1.40"}, "loewdin_charges_e": {"H77": 0.0, "N81": -0.53, "C82": 0.19, "C87": -0.17, "mean of all atoms": 0.03}, "gap_eV": {"r²SCAN+rVV10": 1.39, "HSE06-D3(BJ)": 1.79}, "dipole_e_Å": 0.01}}, "vibrations": {"method": "r²SCAN+rVV10, harmonic, with imaginary wavenumbers written as negative", "moving_atoms": "C6H7N", "zero_point_energy_less_the_reactants_eV": 0.01, "wavenumbers_per_cm": [3650, 3543, 3186, 3167, 3163, 3149, 3146, 1645, 1630, 1619, 1527, 1498, 1377, 1363, 1305, 1198, 1177, 1133, 1063, 1048, 1014, 989, 971, 884, 834, 828, 764, 709, 633, 570, 537, 507, 413, 392, 340, 231, 70, 54, 47, 42, 29, 28]}, "positions_Å": "Ge53 -0.53 6.21 15.27; H77 -0.12 5.90 16.71; N81 0.00 2.68 17.53; C82 0.01 3.83 18.31; C83 -1.19 4.37 18.80; C84 -1.19 5.59 19.47; C85 0.00 6.28 19.68; C86 1.19 5.73 19.22; C87 1.20 4.52 18.55; H88 -0.80 2.07 17.66; H89 0.87 2.18 17.48; H90 -2.12 3.84 18.63; H91 -2.12 5.99 19.83; H92 -0.01 7.23 20.20; H93 2.13 6.25 19.38; H94 2.13 4.11 18.18"}, "reactions": [{"sort": "scission of its N–H bond", "equation": "aniline → NHPh* + H*, by N–H scission", "reacting_bonds": {"where_the_path's_search_began": "with the molecule's H brought to a GeH bonded to three Ge, and its N to a GeH bonded to three Ge, across the bond between those", "bonds_to_form": ["H89–Ge50", "N81–Ge53"], "bonds_to_break": ["N81–H89"], "bonds_free_to_break_or_stay": ["Ge50–Ge53"]}, "outcome": "Two saddles were found on the path. The product has a lower form, which a learned potential found and DFT relaxed, and the way to it wasn't calculated. The reaction energy is that form's.", "values": [{"quantity": "barrier, from the bound molecule to the highest saddle", "eV": {"r²SCAN+rVV10": 1.09, "HSE06-D3(BJ)": 1.12, "optB88-vdW": 0.98, "rev-vdW-DF2": 0.97, "ωB97M-V": 1.2, "r²SCAN+rVV10 in VASP": 1.08}, "agreement": "The slab's 5 methods with dispersion span 0.23 eV, or 21% of r²SCAN+rVV10's value."}, {"quantity": "energy of the highest saddle, from the reactants apart", "eV": {"r²SCAN+rVV10": 0.7, "HSE06-D3(BJ)": 0.62, "optB88-vdW": 0.49, "rev-vdW-DF2": 0.61, "ωB97M-V": 0.74, "r²SCAN+rVV10 in VASP": 0.68}, "agreement": "The slab's 5 methods with dispersion agree on the sign, and span 0.25 eV, or 36% of r²SCAN+rVV10's value."}, {"quantity": "reaction energy with all the products on the surface, from the reactants apart", "eV": {"r²SCAN+rVV10": 0.02, "HSE06-D3(BJ)": -0.05, "optB88-vdW": -0.08, "rev-vdW-DF2": 0.09, "ωB97M-V": -0.11, "r²SCAN+rVV10 in VASP": 0.02}, "agreement": "The slab's 5 methods with dispersion disagree on the sign, and span 0.20 eV."}], "notes": ["Where two minima follow each other on the path, the saddle between them wasn't located. They can differ in conformation or in bonding."], "states": [{"state": "the path's start", "is": "a minimum", "energy_eV": -0.38, "lengths_Å": {"H89–Ge50": 3.66, "N81–Ge53": 3.9, "N81–H89": 1.01, "Ge50–Ge53": 2.5}, "bonded_neighbours_Å": {"Ge50": "H74 1.54, Ge42 2.45, Ge47 2.45, Ge53 2.50", "Ge53": "H77 1.53, Ge45 2.44, Ge46 2.45, Ge50 2.50", "N81": "H88 1.01, H89 1.01, C82 1.39", "H89": "N81 1.01"}, "loewdin_charges_e": {"Ge50": 0.1, "Ge53": 0.11, "N81": -0.54, "H89": 0.33, "mean of all atoms": 0.03}, "gap_eV": {"r²SCAN+rVV10": 1.4, "HSE06-D3(BJ)": 1.8}, "dipole_e_Å": 0.1}, {"state": "saddle 1", "is": "a saddle", "energy_eV": 0.7, "lengths_Å": {"H89–Ge50": 2.69, "N81–Ge53": 2.2, "N81–H89": 1.02, "Ge50–Ge53": 3.1}, "angles_deg": {"N81–H89–Ge50": 120, "Ge53–Ge50–H89": 54, "H89–N81–Ge53": 105, "Ge50–Ge53–N81": 76}, "imaginary_wavenumber_per_cm": 82, "bonded_neighbours_Å": {"Ge50": "H74 1.57, Ge42 2.45, Ge47 2.45", "Ge53": "H77 1.58, N81 2.20, Ge46 2.43, Ge45 2.44", "N81": "H88 1.02, H89 1.02, C82 1.43, Ge53 2.20", "H89": "N81 1.02"}, "loewdin_charges_e": {"Ge50": -0.17, "Ge53": 0.29, "N81": -0.44, "H89": 0.34, "mean of all atoms": 0.03}, "gap_eV": {"r²SCAN+rVV10": 1.41, "HSE06-D3(BJ)": 1.81}, "dipole_e_Å": 0.57}, {"state": "intermediate 1", "is": "a minimum", "energy_eV": 0.4, "lengths_Å": {"H89–Ge50": 2.32, "N81–Ge53": 2.04, "N81–H89": 1.06, "Ge50–Ge53": 4.05}}, {"state": "intermediate 2", "is": "a minimum", "energy_eV": 0.41, "lengths_Å": {"H89–Ge50": 2.28, "N81–Ge53": 2.04, "N81–H89": 1.06, "Ge50–Ge53": 4.1}}, {"state": "saddle 2", "is": "a saddle", "energy_eV": 0.63, "lengths_Å": {"H89–Ge50": 1.77, "N81–Ge53": 1.95, "N81–H89": 1.39, "Ge50–Ge53": 4.01}, "angles_deg": {"N81–H89–Ge50": 171, "Ge53–Ge50–H89": 32, "H89–N81–Ge53": 105, "Ge50–Ge53–N81": 51}, "imaginary_wavenumber_per_cm": 968, "bonded_neighbours_Å": {"Ge50": "H74 1.55, H89 1.77, Ge47 2.45, Ge42 2.45", "Ge53": "H77 1.54, N81 1.95, Ge46 2.44, Ge45 2.45", "N81": "H88 1.02, C82 1.42, Ge53 1.95", "H89": "Ge50 1.77"}, "loewdin_charges_e": {"Ge50": -0.06, "Ge53": 0.41, "N81": -0.47, "H89": 0.14, "mean of all atoms": 0.03}, "gap_eV": {"r²SCAN+rVV10": 1.47, "HSE06-D3(BJ)": 1.87}, "dipole_e_Å": 0.29}, {"state": "the path's end", "is": "a minimum", "energy_eV": 0.22, "lengths_Å": {"H89–Ge50": 1.52, "N81–Ge53": 1.87, "N81–H89": 2.65, "Ge50–Ge53": 4.45}, "bonded_neighbours_Å": {"Ge50": "H89 1.52, H74 1.54, Ge42 2.44, Ge47 2.44", "Ge53": "H77 1.55, N81 1.87, Ge46 2.43, Ge45 2.46", "N81": "H88 1.01, C82 1.40, Ge53 1.87", "H89": "Ge50 1.52"}, "loewdin_charges_e": {"Ge50": 0.18, "Ge53": 0.46, "N81": -0.57, "H89": 0.0, "mean of all atoms": 0.03}, "gap_eV": {"r²SCAN+rVV10": 1.51, "HSE06-D3(BJ)": 1.91}, "dipole_e_Å": 0.0}, {"state": "the settled product", "bonded_neighbours_Å": {"Ge50": "H89 1.53, H74 1.54, Ge47 2.43, Ge42 2.43", "Ge53": "H77 1.54, N81 1.87, Ge46 2.43, Ge45 2.45", "N81": "H88 1.01, C82 1.40, Ge53 1.87", "H89": "Ge50 1.53"}, "loewdin_charges_e": {"Ge50": 0.17, "Ge53": 0.46, "N81": -0.55, "H89": -0.07, "mean of all atoms": 0.03}, "gap_eV": {"r²SCAN+rVV10": 1.47, "HSE06-D3(BJ)": 1.87}, "dipole_e_Å": -0.05}], "vibrations_at_its_top": {"method": "r²SCAN+rVV10, harmonic, with imaginary wavenumbers written as negative", "moving_atoms": "C6H9Ge2N", "zero_point_energy_less_the_reactants_eV": 0.04, "wavenumbers_per_cm": [3518, 3402, 3193, 3183, 3173, 3165, 3159, 1888, 1864, 1638, 1635, 1602, 1524, 1501, 1380, 1366, 1238, 1199, 1184, 1148, 1089, 1050, 1025, 1008, 1003, 980, 910, 868, 841, 813, 762, 711, 633, 617, 612, 555, 539, 515, 466, 414, 370, 300, 220, 196, 187, 179, 132, 112, 79, 71, 58, 32, 25, -98]}, "positions_Å": {"saddle 1": "Ge42 7.18 7.04 14.07; Ge45 9.78 4.28 13.97; Ge46 12.70 7.19 13.94; Ge47 9.92 9.78 14.06; Ge50 9.07 7.90 15.37; Ge53 11.27 5.72 15.26; H74 8.40 8.57 16.62; H77 12.29 4.66 15.83; N81 11.12 6.24 17.39; C82 10.40 5.26 18.14; C83 9.06 5.48 18.44; C84 8.35 4.50 19.11; C85 8.97 3.31 19.49; C86 10.31 3.10 19.17; C87 11.03 4.08 18.50; H88 12.09 6.33 17.69; H89 10.67 7.15 17.40; H90 8.58 6.41 18.14; H91 7.30 4.66 19.34; H92 8.41 2.55 20.01; H93 10.79 2.18 19.45; H94 12.07 3.91 18.24", "the settled product": "Ge42 7.11 7.01 14.01; Ge45 9.84 4.27 14.03; Ge46 12.70 7.16 14.01; Ge47 9.95 9.88 14.00; Ge50 8.39 8.58 15.35; Ge53 11.57 5.44 15.31; H74 7.41 9.57 15.99; H77 12.66 4.37 15.51; N81 11.07 5.92 17.04; C82 10.40 4.97 17.82; C83 10.89 3.67 17.94; C84 10.22 2.73 18.72; C85 9.07 3.08 19.41; C86 8.58 4.38 19.31; C87 9.23 5.32 18.53; H88 10.61 6.82 17.08; H89 9.10 7.88 16.52; H90 11.80 3.39 17.42; H91 10.62 1.73 18.80; H92 8.55 2.35 20.02; H93 7.68 4.67 19.85; H94 8.84 6.33 18.45"}}, {"sort": "coupling of its N–H with the face's Ge–H, which frees H₂", "equation": "Ge–H* + aniline → Ge–NHPh* + H₂", "outcome": "All the structures that it had calculated, on any proposed path, were then linked to their near neighbours. The top that is given is the highest structure on the lowest such chain from the whole molecule to a product of this sort, perhaps at another site. That product lies at about -0.1 eV in r²SCAN+rVV10, but the products that are given are the first search's. Any doubts or notes on a saddle or a path are the first search's.", "doubts": ["Its top is the highest structure on the lowest way through all that DFT's search calculated, and may be no true saddle."], "values": [{"quantity": "barrier, from the bound molecule to the approximate top", "eV": {"r²SCAN+rVV10": 1.78, "HSE06-D3(BJ)": 1.8, "optB88-vdW": 1.58, "rev-vdW-DF2": 1.56, "ωB97M-V": 2.09, "r²SCAN+rVV10 in VASP": 1.77}, "agreement": "The slab's 5 methods with dispersion span 0.53 eV, or 30% of r²SCAN+rVV10's value."}, {"quantity": "energy of the approximate top, from the reactants apart", "eV": {"r²SCAN+rVV10": 1.39, "HSE06-D3(BJ)": 1.3, "optB88-vdW": 1.09, "rev-vdW-DF2": 1.2, "ωB97M-V": 1.62, "r²SCAN+rVV10 in VASP": 1.37}, "agreement": "The slab's 5 methods with dispersion agree on the sign, and span 0.53 eV, or 38% of r²SCAN+rVV10's value."}, {"quantity": "reaction energy with all the products on the surface, from the reactants apart", "eV": {"r²SCAN+rVV10": -0.07, "HSE06-D3(BJ)": -0.13, "optB88-vdW": -0.24, "rev-vdW-DF2": -0.08, "ωB97M-V": -0.1, "r²SCAN+rVV10 in VASP": -0.08}, "agreement": "The slab's 5 methods with dispersion agree on the sign, and span 0.17 eV, about a value near zero."}, {"quantity": "reaction energy with the by-product in the gas, from the reactants apart", "eV": {"r²SCAN+rVV10": -0.02, "HSE06-D3(BJ)": -0.05, "optB88-vdW": -0.16, "rev-vdW-DF2": -0.02, "ωB97M-V": -0.04, "r²SCAN+rVV10 in VASP": -0.03}, "agreement": "The slab's 5 methods with dispersion agree on the sign, and span 0.14 eV."}, {"quantity": "desorption energy of the by-product, which includes the surface's relaxation afterwards, with no barrier searched for", "eV": {"r²SCAN+rVV10": 0.05, "HSE06-D3(BJ)": 0.08, "optB88-vdW": 0.08, "rev-vdW-DF2": 0.06, "ωB97M-V": 0.07, "r²SCAN+rVV10 in VASP": 0.05}, "agreement": "The slab's 5 methods with dispersion agree on the sign, and span 0.03 eV, about a value near zero."}], "states": [{"state": "the approximate top", "lengths_Å": {"H79–H88": 2.07, "N81–Ge55": 2.14, "Ge55–H79": 2.1, "N81–H88": 1.02}, "bonded_neighbours_Å": {"Ge55": "N81 2.14, Ge48 2.44, Ge54 2.49, Ge47 2.52", "H79": "none", "N81": "H89 1.02, H88 1.02, C82 1.44, Ge55 2.14", "H88": "N81 1.02"}, "loewdin_charges_e": {"Ge55": 0.27, "H79": -0.23, "N81": -0.43, "H88": 0.35, "mean of all atoms": 0.03}, "gap_eV": {"r²SCAN+rVV10": 1.31, "HSE06-D3(BJ)": 1.66}, "dipole_e_Å": 0.57}, {"state": "the path's end", "is": "a minimum", "energy_eV": -0.07, "lengths_Å": {"H73–H88": 0.74, "N81–Ge49": 1.87, "Ge49–H73": 4.38, "N81–H88": 2.92}, "bonded_neighbours_Å": {"Ge49": "N81 1.87, Ge42 2.46, Ge41 2.47, Ge52 2.49", "H73": "H88 0.74", "N81": "H89 1.01, C82 1.39, Ge49 1.87", "H88": "H73 0.74"}, "loewdin_charges_e": {"Ge49": 0.38, "H73": 0.03, "N81": -0.54, "H88": 0.03, "mean of all atoms": 0.03}, "gap_eV": {"r²SCAN+rVV10": 1.36, "HSE06-D3(BJ)": 1.77}, "dipole_e_Å": 0.02}, {"state": "the surface after the step", "is": "a minimum", "lengths_Å": {"N81–Ge49": 1.87}, "bonded_neighbours_Å": {"Ge49": "N81 1.87, Ge42 2.46, Ge41 2.47, Ge52 2.49", "N81": "H89 1.01, C82 1.39, Ge49 1.87"}, "loewdin_charges_e": {"Ge49": 0.39, "N81": -0.55, "mean of all atoms": 0.03}, "gap_eV": {"r²SCAN+rVV10": 1.36, "HSE06-D3(BJ)": 1.77}, "band_edges_from_the_vacuum_eV": {"r²SCAN+rVV10": {"highest_filled": -4.85, "lowest_empty": -3.49}, "HSE06-D3(BJ)": {"highest_filled": -5.06, "lowest_empty": -3.29}}, "dipole_e_Å": 0.02}]}], "rates": {"about": "Rates are by transition-state theory, from each named method's energies on r²SCAN+rVV10's structures, with a value for each temperature. The spread is the range of the methods' logarithms. rev-vdW-DF2 and optB88-vdW are close kin, so their agreement shows little. Gases are ideal, with their translation, rigid rotation, symmetry number and spin. Calculated vibrations are r²SCAN+rVV10's harmonic ones, of the whole molecule and of the surface's light atoms that it engages. A small imaginary one counts as real, and any under 50 cm⁻¹ is raised to that. Estimated vibrations come from a rule of ours, which turns a gas's rigid motions into soft vibrations and is fitted to calculated ones, so their prefactors are only typical ones. On 919 calculated states, most of them outside that fit, it misses the free energy's thermal part by 12% on average (about 13-fold in a rate at 280 °C), and by far more with bulky ligands, so it's shifted to match a like calculated state where there is one. Every site is taken to cover 0.2 nm², to match the calculated one, to ignore its neighbours and to trap each molecule that strikes it while it's empty. Desorption follows from that by detailed balance. “At once” marks a constant over kT/h, about 10¹³ s⁻¹, where this theory fails and no spread is given. A reaction's rate is how fast an unreacted site is converted for good, if that were its only reaction. A product can fall back until its by-product leaves, or until a further step uses it up, which is assumed to take a second. Only the time that a site spends unreacted is counted, so a rate can exceed that step's. The rate includes the wait for a molecule, so it can't exceed the collisions, and methods that all reach that limit may still differ on the barrier. Tunnelling, other conformers and a weakly bound molecule's free gliding are left out, so the spread isn't the whole error. These are single steps on an ideal face, and not rates of growth.", "celsius": [150, 250, 350, 450], "gas_pressure_Pa": 10, "log10_collisions_with_a_site_per_second": [4.4, 4.4, 4.3, 4.3], "the_whole_molecule": {"vibrations": "calculated", "entropy_of_adsorption_J_per_mol_K_at_250_C_and_1_bar": -152, "desorption": {"log10_rate_constant_per_second": {"r²SCAN+rVV10": [12.7, "at once", "at once", "at once"], "rev-vdW-DF2": ["at once", "at once", "at once", "at once"], "optB88-vdW": [11.6, 12.5, 13.0, "at once"], "HSE06-D3(BJ)": [11.4, 12.3, 12.9, "at once"], "ωB97M-V": [11.8, 12.7, "at once", "at once"]}}, "log10_share_of_sites_taken_if_it_did_not_react": {"r²SCAN+rVV10": [-8.3, -9.0, -9.5, -9.8], "rev-vdW-DF2": [-8.7, -9.3, -9.7, -10.0], "optB88-vdW": [-7.2, -8.1, -8.7, -9.1], "HSE06-D3(BJ)": [-7.0, -7.9, -8.6, -9.0], "ωB97M-V": [-7.4, -8.3, -8.9, -9.3], "spread": [1.7, 1.4, 1.1, 1.0]}}, "reactions": [{"equation": "aniline → NHPh* + H*, by N–H scission", "note": "By r²SCAN+rVV10 at 150 °C its product mostly falls back, so its rate rests on the assumed further step, and would be higher if that is quicker.", "vibrations": "calculated", "over_its_transition_state_from_the_bound_molecule": {"log10_prefactor_per_second_at_250_C": 11.4, "arrhenius_activation_energy_eV_at_250_C": {"r²SCAN+rVV10": 1.09, "rev-vdW-DF2": 0.97, "optB88-vdW": 0.98, "HSE06-D3(BJ)": 1.12, "ωB97M-V": 1.2}, "log10_rate_constant_per_second": {"r²SCAN+rVV10": [-1.5, 0.9, 2.6, 3.8], "rev-vdW-DF2": [-0.2, 2.1, 3.6, 4.6], "optB88-vdW": [-0.2, 2.0, 3.5, 4.6], "HSE06-D3(BJ)": [-2.0, 0.6, 2.3, 3.6], "ωB97M-V": [-2.9, -0.2, 1.7, 3.0], "spread": [2.7, 2.3, 1.9, 1.6]}}, "log10_reverse_rate_constant_per_second": {"r²SCAN+rVV10": [3.6, 5.4, 6.6, 7.5], "rev-vdW-DF2": [5.5, 6.9, 7.9, 8.6], "optB88-vdW": [4.8, 6.4, 7.5, 8.2], "HSE06-D3(BJ)": [3.6, 5.4, 6.6, 7.5], "ωB97M-V": [1.5, 3.7, 5.2, 6.3], "spread": [4.0, 3.2, 2.7, 2.3]}, "log10_rate_of_first_reaching_its_product_per_site_per_second": {"r²SCAN+rVV10": [-9.9, -8.1, -6.9, -6.0], "rev-vdW-DF2": [-8.8, -7.2, -6.2, -5.4], "optB88-vdW": [-7.4, -6.1, -5.2, -4.5], "HSE06-D3(BJ)": [-9.0, -7.4, -6.3, -5.4], "ωB97M-V": [-10.4, -8.5, -7.2, -6.3], "spread": [3.0, 2.4, 2.0, 1.8]}, "log10_rate_per_site_per_second_if_it_were_the_only_reaction": {"r²SCAN+rVV10": [-13.4, -13.5, -13.5, -13.5], "rev-vdW-DF2": [-14.3, -14.2, -14.0, -14.0], "optB88-vdW": [-12.2, -12.5, -12.7, -12.7], "HSE06-D3(BJ)": [-12.6, -12.8, -12.9, -13.0], "ωB97M-V": [-11.9, -12.2, -12.4, -12.5], "spread": [2.4, 2.0, 1.6, 1.5]}}, {"equation": "Ge–H* + aniline → Ge–NHPh* + H₂", "note": "An approximate top stands in for its transition state, so its rate is rough.", "vibrations": "calculated and estimated", "over_its_transition_state_from_the_bound_molecule": {"log10_prefactor_per_second_at_250_C": 11.7, "arrhenius_activation_energy_eV_at_250_C": {"r²SCAN+rVV10": 1.73, "rev-vdW-DF2": 1.51, "optB88-vdW": 1.53, "HSE06-D3(BJ)": 1.75, "ωB97M-V": 2.04}, "log10_rate_constant_per_second": {"r²SCAN+rVV10": [-8.9, -4.9, -2.3, -0.3], "rev-vdW-DF2": [-6.3, -2.9, -0.5, 1.2], "optB88-vdW": [-6.5, -3.0, -0.7, 1.1], "HSE06-D3(BJ)": [-9.2, -5.2, -2.5, -0.5], "ωB97M-V": [-12.6, -7.9, -4.8, -2.5], "spread": [6.3, 5.0, 4.3, 3.7]}}, "log10_reverse_rate_constant_per_second": {"r²SCAN+rVV10": [-3.8, -0.5, 1.7, 3.4], "rev-vdW-DF2": [-1.8, 1.1, 3.1, 4.5], "optB88-vdW": [-2.4, 0.6, 2.7, 4.2], "HSE06-D3(BJ)": [-3.5, -0.3, 1.9, 3.5], "ωB97M-V": [-7.1, -3.2, -0.5, 1.4], "spread": [5.3, 4.3, 3.6, 3.1]}, "desorption_of_its_by_product": "at once", "log10_chance_that_a_colliding_molecule_reacts_before_it_leaves": {"r²SCAN+rVV10": [-21.6, -18.3, -16.1, -14.4], "rev-vdW-DF2": [-19.4, -16.5, -14.6, -13.1], "optB88-vdW": [-18.1, -15.5, -13.7, -12.4], "HSE06-D3(BJ)": [-20.6, -17.5, -15.4, -13.8], "ωB97M-V": [-24.4, -20.6, -18.0, -16.1], "spread": [6.3, 5.1, 4.3, 3.7]}, "log10_rate_per_site_per_second_if_it_were_the_only_reaction": {"r²SCAN+rVV10": [-17.2, -14.0, -11.7, -10.1], "rev-vdW-DF2": [-15.0, -12.2, -10.2, -8.8], "optB88-vdW": [-13.7, -11.1, -9.3, -8.1], "HSE06-D3(BJ)": [-16.1, -13.1, -11.0, -9.5], "ωB97M-V": [-20.0, -16.2, -13.7, -11.8], "spread": [6.3, 5.1, 4.4, 3.7]}}]}, "run_times": ["relaxations with a learned potential, and not DFT, 2 runs (94 atoms): 1 to 35 s each on one shared H100.", "anneals by molecular dynamics, and relaxations with a learned potential, and not DFT, 3 runs (92 to 94 atoms): 24 to 58 s each on one shared H100.", "search for poses with the learned potential PET-MAD-S 1.6.0 and D3 (94 atoms): 1,080 s on 16 vCPUs (AMD EPYC).", "r²SCAN+rVV10 relaxation in our DFT code, with the learned potential PET-MAD choosing the steps, 13 runs (80 to 94 atoms): 53 to 192 s each on 16 vCPUs (AMD EPYC, Intel Xeon).", "r²SCAN+rVV10 single point in our DFT code, with a search for lower electronic states, 18 runs (80 to 94 atoms): 108 to 1,295 s each on 16 vCPUs (AMD EPYC, Intel Xeon).", "r²SCAN+rVV10 relaxation of a molecule in our DFT code, with the learned potential PET-MAD choosing the steps, 2 runs (2 to 14 atoms): 25 to 27 s each on 8 vCPUs (AMD EPYC, Intel Xeon).", "r²SCAN+rVV10 single point of a molecule in our DFT code, with a search for lower electronic states, 2 runs (2 to 14 atoms): 47 to 60 s each on 8 vCPUs (AMD EPYC, Intel Xeon).", "search for the step's paths with the learned potential PET-MAD and D3(BJ), 2 runs (94 atoms): 2,418 to 5,097 s each on 16 vCPUs (AMD EPYC, Intel Xeon).", "first guesses at the step's saddles with the learned potential PET-MAD and D3(BJ), 2 runs (94 atoms): 252 to 286 s each on 16 vCPUs (AMD EPYC, Intel Xeon).", "searches for saddles and their ends with a learned potential, and not DFT, 6 runs (94 atoms): 19 to 226 s each on one shared H100.", "checks of the proposed structures with the learned potential PET-MAD and D3(BJ), 2 runs (94 atoms): 66 to 409 s each on 8 vCPUs (AMD EPYC, Intel Xeon).", "r²SCAN+rVV10 search for saddles and their ends in our DFT code, with the learned potential PET-MAD choosing the steps, 2 runs (94 atoms): 1,052 to 4,849 s each on 32 vCPUs (AMD EPYC, Intel Xeon).", "rev-vdW-DF2 single point in our DFT code, with a search for lower electronic states, 4 runs (80 to 94 atoms): 93 to 281 s each on 16 vCPUs (AMD EPYC, Intel Xeon).", "optB88-vdW single point in our DFT code, with a search for lower electronic states, 4 runs (80 to 94 atoms): 100 to 239 s each on 16 vCPUs (AMD EPYC, Intel Xeon).", "HSE06-D3(BJ) single point in our DFT code, with a search for lower electronic states, 4 runs (80 to 94 atoms): 680 to 2,581 s each on 16 vCPUs (AMD EPYC, Intel Xeon).", "ωB97M-V single point in our DFT code, with a search for lower electronic states, 4 runs (80 to 94 atoms): 2,831 to 6,975 s each on 16 vCPUs (AMD EPYC, Intel Xeon).", "rev-vdW-DF2 single point of a molecule in our DFT code, with a search for lower electronic states, 2 runs (2 to 14 atoms): 17 to 28 s each on 8 vCPUs (AMD EPYC, Intel Xeon).", "optB88-vdW single point of a molecule in our DFT code, with a search for lower electronic states, 2 runs (2 to 14 atoms): 9 to 16 s each on 8 vCPUs (AMD EPYC).", "HSE06-D3(BJ) single point of a molecule in our DFT code, with a search for lower electronic states, 2 runs (2 to 14 atoms): 10 to 32 s each on 8 vCPUs (AMD EPYC).", "ωB97M-V single point of a molecule in our DFT code, with a search for lower electronic states, 2 runs (2 to 14 atoms): 77 to 78 s each on 8 vCPUs (AMD EPYC, Intel Xeon).", "rev-vdW-DF2 single points on 4 structures in our DFT code, with a search for lower electronic states, 2 runs (94 atoms): 376 to 531 s each on 16 vCPUs (AMD EPYC).", "optB88-vdW single points on 4 structures in our DFT code, with a search for lower electronic states, 2 runs (94 atoms): 782 to 878 s each on 16 vCPUs (Intel Xeon).", "HSE06-D3(BJ) single points on 4 structures in our DFT code, with a search for lower electronic states, 2 runs (94 atoms): 4,041 to 6,239 s each on 16 vCPUs (AMD EPYC, Intel Xeon).", "ωB97M-V single points on 4 structures in our DFT code, with a search for lower electronic states, 2 runs (94 atoms): 17,542 to 18,336 s each on 16 vCPUs (Intel Xeon).", "r²SCAN+rVV10 force constants by finite differences in our DFT code, 8 runs (80 to 94 atoms): 378 to 5,300 s each on 16 vCPUs (AMD EPYC, Intel Xeon).", "r²SCAN+rVV10 force constants by finite differences in our DFT code (14 atoms): 442 s on 8 vCPUs (AMD EPYC)."]}